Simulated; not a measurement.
{"formula": "AgFeS2", "space_group": "I-42d", "property": "effective masses", "method": {"name": "r²SCAN without spin–orbit coupling or phonons, as the bare bands' conductivity masses, averaged over each edge's carriers at 300 K", "program": "The DFT code and BoltzTraP2 26.3.1", "known_error": "We have no test on magnets, whose masses depend strongly on the functional."}, "notes": ["A carrier's mass is the harmonic mean over directions.", "The distance to the next band is the least at one k-point, among the states within 0.1 eV of the edge.", "The moments are held in their order, which a real crystal may have lost at 300 K. Another order, even of nearly the same energy, can halve or double a heavy mass.", "Coordinates of k are in the reciprocal axes of the conventional cell.", "The remaining notes are on the crystal's structure and ground state.", "r²SCAN's large moments can open a gap in a chalcogenide or pnictide of Fe, Co or Ni that is really a metal, as FeSe is, though a real gap may also be over twice as wide.", "r²SCAN can choose the wrong magnetic order, or give one to a crystal that really has none."], "caution": "Some of these results are doubtful; see the notes after them.", "structure": {"cell": {"a": 5.653, "c": 10.398}, "sites": [["Ag", "4a", 0, 0, 0], ["Fe", "4b", 0, 0, 0.5], ["S", "8d", 0.2947, 0.25, 0.125]], "relaxed_in": "r²SCAN", "starting_structure": "a measured one from the Crystallography Open Database"}, "values": {"electron_mass_mₑ": 1.4, "electron_masses_by_direction_mₑ": {"in the ab plane": 1.9, "along c": 0.98}, "electron_density_of_states_mass_mₑ": 1.4, "effective_density_of_conduction_states_at_300_K_per_cm3": 4.1e+19, "conduction_bottom_at": "zone-boundary point k = (0, 0, 1)", "distance_to_the_next_conduction_band_of_its_spin_eV": 0.17, "hole_mass_mₑ": 1.1, "hole_masses_by_direction_mₑ": {"in the ab plane": 0.96, "along c": 1.5}, "hole_density_of_states_mass_mₑ": 1.9, "effective_density_of_valence_states_at_300_K_per_cm3": 6.4e+19, "valence_top_at": "zone-boundary point k = (0.5, 0.5, 0)", "distance_to_the_next_valence_band_of_its_spin_eV": 0.02}, "ground_state": {"method": "r²SCAN", "program": "dft", "energy_above_hull_meV_per_atom": 0, "magnetic_order": "antiferromagnetic"}, "notes_on_the_results": {"notes": ["The gap of these bands, 0.77 eV, is well under HSE06's, 1.88, but HSE06 can overstate the gaps of such compounds, so either may be the nearer."]}, "run_times": {"this_property": ["r²SCAN single point with band energies, 5 runs (8 atoms, 245 k-points, spin-polarised): from 10 s (bands at 64 k-points) to 29 s (bands at 256 k-points) on 16 vCPUs (AMD EPYC), summing to 2.0 min.", "r²SCAN single point with band energies (8 atoms, 245 k-points, bands at 8 k-points, spin-polarised): 17 s on 4 vCPUs (AMD EPYC).", "BoltzTraP2, band interpolation and Boltzmann transport (8 atoms, 10 bands, 566 irreducible k-points): 44 s on 4 vCPUs (AMD EPYC).", "Together these used 36 vCPU-minutes."]}}